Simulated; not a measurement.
{"formula": "ZnSe", "space_group": "P6_3mc", "property": "elastic stiffness", "method": {"name": "r²SCAN, from the stresses under strains of about 1% with the atoms relaxed, at 0 K", "program": "dft", "known_error": "In our tests of r²SCAN on semiconductors and insulators without moments, the bulk modulus was typically 6% from the measured one (167 crystals), and the shear modulus 4%, mostly too high (57)."}, "notes": ["The constants are the independent ones, in Voigt's notation, with x along a and y in the plane of a and b.", "The first three moduli are a polycrystal's, as Hill's means of Reuss's and Voigt's bounds, and they give the sound speeds and the Debye temperature. The hydrostatic bulk modulus is a single crystal's, in the limit of zero pressure. The minimum conductivity is Cahill's estimate of what vibrations alone would carry in the same solid fully disordered, at high temperature, and isn't the crystal's.", "An elastically stable crystal can still have unstable vibrations.", "The remaining notes are on the crystal's structure and ground state.", "A crystal with this formula and space group has been made, but this one began from another, predicted structure, and needn't have the same arrangement of atoms.", "The gap in r²SCAN is typically 20 to 30% too narrow, by our tests."], "structure": {"cell": {"a": 4.005, "c": 19.65}, "sites": [["Zn", "2a", 0, 0, 0], ["Zn", "2b", "1/3", "2/3", 0.1669], ["Zn", "2b", "1/3", "2/3", 0.8333], ["Se", "2a", 0, 0, 0.1251], ["Se", "2b", "1/3", "2/3", 0.2917], ["Se", "2b", "1/3", "2/3", 0.9581]], "relaxed_in": "r²SCAN", "starting_structure": "a calculated one from the Alexandria database"}, "values": {"bulk_modulus_GPa": 65.1, "shear_modulus_GPa": 30.0, "young_modulus_GPa": 78.0, "poisson_ratio": 0.3, "elastically_stable": true, "elastic_constants_GPa": {"C11": 108, "C12": 49.0, "C13": 37.3, "C33": 122, "C44": 25.6}, "density_g_per_cm3": 5.27, "hydrostatic_bulk_modulus_GPa": 65.1, "bulk_modulus_bounds_GPa": [65.1, 65.1], "shear_modulus_bounds_GPa": [29.5, 30.5], "universal_anisotropy_index": 0.17, "bulk_over_shear_modulus": 2.17, "young_moduli_along_x_y_z_GPa": [82.1, 82.1, 105], "linear_compressibilities_along_x_y_z_per_TPa": [5.18, 5.18, 5.01], "longitudinal_sound_speed_km_per_s": 4.47, "transverse_sound_speed_km_per_s": 2.39, "mean_sound_speed_km_per_s": 2.66, "debye_temperature_K": 280, "minimum_lattice_thermal_conductivity_W_per_m_K": 0.64}, "measured": ["Measured on ZnSe (F-43m): Debye temperature 289 K (calorimetric, low-temperature heat capacity).", "Measured on ZnSe (cubic, F-43m): Debye temperature 270 K (single crystal).", "Measured on ZnSe (sphalerite, F-43m): Debye temperature 278 K (0 K).", "Measured on ZnSe (F-43m): Poisson's ratio 0.29.", "Measured on ZnSe (F-43m): Poisson's ratio 0.28 (polycrystal, CVD).", "Measured on ZnSe (F-43m): Young's modulus 70.97 GPa.", "Measured on ZnSe (F-43m): Young's modulus 75.4 GPa (polycrystal, ultrasonic pulse-echo overlap).", "Measured on ZnSe (F-43m): Young's modulus 69 GPa.", "Measured on ZnSe (zincblende, F-43m): bulk modulus 62.4 GPa.", "Measured on ZnSe (zincblende, F-43m): bulk modulus 62 GPa (ultrasonic).", "Measured on ZnSe (F-43m): bulk modulus 59 GPa (polycrystal, 298 K).", "Measured on ZnSe (cubic, F-43m): density 5.26 g/cm³.", "Measured on ZnSe (cubic, F-43m): density 5.266 g/cm³ (300 K).", "Measured on ZnSe (F-43m): longitudinal speed of sound 4.37 km/s.", "Measured on ZnSe (F-43m): longitudinal speed of sound 4.27 km/s (298 K).", "Measured on ZnSe (F-43m): shear modulus 29.1 GPa.", "Measured on ZnSe (F-43m): transverse speed of sound 2.46 km/s."], "ground_state": {"method": "r²SCAN", "program": "dft", "energy_above_hull_meV_per_atom": 0, "magnetic_order": "none"}, "run_times": {"this_property": ["r²SCAN relaxation in a fixed cell for the elastic constants, 3 runs (12 atoms, 98 k-points): from 43 s (2 steps) to 50 s (3 steps) on 4 vCPUs (AMD EPYC), summing to 2.3 min.", "r²SCAN relaxation in a fixed cell for the elastic constants, 2 runs (12 atoms, 98 k-points, 3 steps): 28 to 45 s each on 16 vCPUs (AMD EPYC).", "Together these used 29 vCPU-minutes."]}}